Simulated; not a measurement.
{"formula": "HfO2", "space_group": "Pnma", "property": "point defect", "of": {"defect": "F on O's site", "site": ["O", "4c", 0.4775, 0.25, 0.8404]}, "method": {"name": "HSE06 supercell at one k-point, with the atoms held where r²SCAN left them after a search in PBEsol, and corrected for its size", "program": "VASP 6.6.1, with our DFT code for the band gap and the permittivities, and pydefect 0.10.1 for the correction"}, "notes": ["Charges from +1 to −1 were calculated, in a supercell of 96 atoms whose images lie 10.8 Å apart. There, at one mean-value k-point, away from Γ, VASP relaxed eleven defect structures with PBEsol, and then, with r²SCAN, the best at each charge that the defect held. A relaxation stops, often at its first step in the second functional, once it is predicted to gain under 4 meV more in the first or 8 meV in the second, and that gain is counted. One that runs out of steps may have up to 50 meV left. The size correction (after Kumagai and Oba) uses a static permittivity of 25 to 27 by axis. Of two sites it is on the one that is lowest at a charge of +1, by 0.34 eV in PBEsol. Its other charges were started only there, and on another site its levels may differ.", "Only the nearest neighbours are listed, so longer bonds may be left out.", "The remaining notes are on the crystal's structure and ground state.", "The gap in r²SCAN is typically 20 to 30% too narrow, by our tests."], "caution": "Some of these results are doubtful; see the notes after them.", "structure": {"cell": {"a": 5.541, "b": 3.317, "c": 6.468}, "sites": [["Hf", "4c", 0.2479, 0.25, 0.109], ["O", "4c", 0.3602, 0.25, 0.4244], ["O", "4c", 0.4775, 0.25, 0.8404]], "relaxed_in": "r²SCAN", "starting_structure": "a calculated one from the Materials Project"}, "values": {"host_band_gap_eV": 4.98, "stable_charges": [1, 0], "transition_levels": [{"charges": "+1/0", "above_valence_band_eV": 4.96, "below_conduction_band_eV": 0.02, "kind": "shallow donor"}]}, "ground_state": {"method": "r²SCAN", "program": "our DFT code", "energy_above_hull_meV_per_atom": 116, "magnetic_order": "none"}, "notes_on_the_results": {"notes": ["VASP then ran HSE06 on two of the defect's structures and on the perfect cell, with the atoms held. Those are the states that were stable in r²SCAN or might become so, and the hybrid hasn't tested any other charge. The valence-band top is the perfect cell's highest level, moved by r²SCAN's step from its k-point to the true top, and the gap of 5.0 eV is HSE06's by our DFT code. These values leave out spin–orbit coupling, which narrows the ground state's gap by 0.05 eV.", "As the Fermi level rises through the gap, the defect's charge goes from +1 to 0. (+1/0) is shallow: no deeper state of its electron was found, and a hydrogen-like model with a calculated band mass of 0.91 free-electron masses binds it by roughly 0.018 eV. No negative state was found to be stable in the gap.", "Counting from the valence-band top, the study from r²SCAN's energies, in the same gap, has (+1/0) shallow, about 0.018 eV from the conduction-band bottom by a hydrogen-like model.", "At a charge of +1, it has 5 Hf at 2.28 to 2.67 Å and 7 O at 2.50 to 2.59 Å, where O had 5 Hf at 2.15 to 2.56 Å and 7 O at 2.55 to 2.66 Å.", "In HSE06 some of the charge is in a band at a charge of 0, so that state is left out.", "At a charge of −1 the extra electrons spread widely from each of the search's usual starting structures that settled in PBEsol, whose conduction band lies too low. So four distorted starting structures were relaxed again at a k-point where that band lies 0.36 eV higher. None gave a settled structure with those electrons localised in the gap. A DX centre isn't ruled out.", "These further numbers aren't settled. A state at a charge of 0 isn't counted, since some of the charge is in a band. If it is counted, then by HSE06's own states, at +1 and 0, (+1/0) lies 0.02 eV below the conduction-band bottom. The energy of so spread an electron depends on the cell. At its one k-point, the perfect crystal's lowest empty level lies 0.22 eV above the conduction-band bottom, and the electron gains up to 0.14 eV by exchange with itself.", "A shallow level's depth isn't the hybrid's own, since the model takes its mass and permittivity from the study in r²SCAN. HSE06 often makes so wide a gap too narrow, by a few tenths of an eV or, in the widest, by over 2 eV, so levels may lie further from one edge or both than is given, and one just inside the true gap may be missed.", "The remaining notes are on the crystal's structure and ground state.", "The crystal lies 116 meV per atom above another structure of this formula, a measured one (COD 1528988) in space group P2_1/c."], "on_the_method": {"known_error": "Twenty donors' levels were 0.13 eV from measured ones on average, but the eight deeper than 0.1 eV were 0.3 off and the worst 1.2."}}, "run_times": {"this_property": ["Our DFT code, r²SCAN single point (12 atoms, 72 k-points): 4 s on 4 vCPUs (Intel Xeon 6975P-C).", "Our DFT code, HSE06 single point (12 atoms, 54 k-points): 21 s on 16 vCPUs (AMD EPYC).", "Our DFT code, r²SCAN single point with band energies (12 atoms, 250 k-points, bands at 4 k-points): 8 s on 4 vCPUs (AMD EPYC 9R45).", "Our DFT code, r²SCAN DFPT Γ-point phonons, permittivity and Born charges with their ground state (12 atoms, 72 k-points, further k-points of its own for the field's response): 21 s on 16 vCPUs (AMD EPYC).", "pydefect, finite-size charge corrections, 13 runs: 2 to 3 s each on 4 vCPUs, summing to 30 s.", "Its runs, timed or not, include those on the perfect crystal, and the semilocal search for the defect's structures."]}}